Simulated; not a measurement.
{"formula": "Fe4Ta2O9", "space_group": "Cc", "property": "relaxed structure and formation energy", "method": {"name": "r²SCAN+U (U = 2.5 eV on Fe)", "program": "dft", "known_error": "On oxides and halides with a U in our tests, it missed measured formation enthalpies by 0.03 eV per atom and volumes by 1% on average. Its competing phases and elements may have used any of our builds. Put on one zero, their energies agreed within 0.13 meV per atom in nine of ten, but about one magnetic run in fifty ended in another state."}, "notes": ["A learned potential took the relaxation's first steps, and DFT finished it. No distortion of lower symmetry was looked for, except any that an order of spins or orbitals brings, so the crystal may be unstable against one.", "The values with spin–orbit coupling rest on a further run, with no atom moved and the spins started along c. All the others leave it out.", "The hull is built from a list of measured and predicted phases of these elements, in the same method. Most of those were relaxed by a learned potential and then loosely by DFT, which in a few left the potential's cell as it was.", "The energies of the metals with a U, and of O₂, F₂ and Cl₂, each have a shift that is fitted to measured formation enthalpies.", "A label such as Fe1 counts that element's sites, in the structure's order.", "The formation energy is relative to Fe's fitted energy, bcc Ta and O₂'s fitted energy.", "In our tests on oxides, the gap in r²SCAN with a U missed measured ones by 0.5 eV on average, and was about as often too wide as too narrow.", "r²SCAN+U can choose the wrong magnetic order, or give one to a crystal that really has none.", "With a U, an order of the d orbitals can distort a crystal far more than it really does."], "caution": "Some of these results are doubtful; see the notes after them.", "structure": {"cell": {"a": 9.067, "b": 5.239, "c": 14.268, "beta": 90.21}, "sites": [["Fe", "4a", 0, 0.0046, 0], ["Fe", "4a", 0.0036, 0.0115, 0.294], ["Fe", "4a", 0.3333, 0.0056, 0.116], ["Fe", "4a", 0.3354, 0.0157, 0.3223], ["Ta", "4a", 0.1636, 0.4914, 0.9515], ["Ta", "4a", 0.1693, 0.482, 0.6651], ["O", "4a", 0.0029, 0.3289, 0.7235], ["O", "4a", 0.0066, 0.3293, 0.3891], ["O", "4a", 0.02, 0.3683, 0.0603], ["O", "4a", 0.1559, 0.1676, 0.8943], ["O", "4a", 0.1615, 0.2082, 0.5555], ["O", "4a", 0.1873, 0.1879, 0.2224], ["O", "4a", 0.3029, 0.3684, 0.059], ["O", "4a", 0.3255, 0.3039, 0.7228], ["O", "4a", 0.3368, 0.3679, 0.3972]], "relaxed_in": "r²SCAN+U (U = 2.5 eV on Fe)", "before_relaxation": {"source": "a calculated one from the Materials Project", "space_group": "P-3c1", "cell": {"a": 5.335, "c": 14.245}, "sites": [["Fe", "4d", "1/3", "2/3", 0.0157], ["Fe", "4d", "1/3", "2/3", 0.3078], ["Ta", "4c", 0, 0, 0.1424], ["O", "6f", 0.2804, 0, 0.25], ["O", "12g", 0.024, 0.336, 0.9156]]}}, "values": {"formation_energy_eV_per_atom": -2.295, "energy_above_hull_meV_per_atom": 3, "band_gap_eV": 2.48, "gap_is_direct": true, "least_direct_gap_eV": 2.48, "density_g_per_cm3": 7.15, "volume_Å3_per_atom": 11.3, "magnetic_order": "ferrimagnetic", "kind_of_order_is_decided_in_this_method": true, "net_moment_μB_per_formula_unit": 0.0, "formation_energy_with_spin_orbit_eV_per_atom": -2.293, "band_gap_with_spin_orbit_eV": 2.45, "dimensions_of_bonding": 3, "is_polar": true, "nearest_neighbours_Å": {"Ta–O": 1.88, "Fe–O": 2.0}, "neighbours": {"Fe1, Fe2, Fe3 and Fe4": "6 O at 2.00 to 2.36 Å [FeO₆ octahedron, uneven bonds, angles 78 to 106°]", "Ta1 and Ta2": "6 O at 1.88 to 2.16 Å [TaO₆ octahedron, uneven bonds, angles 73 to 105°]", "O1, O2, O4, O6, O8 and O9": "1 Ta at 1.88 to 1.92 Å and 3 Fe at 2.05 to 2.36 Å", "O3, O5 and O7": "2 Fe at 2.00 to 2.10 Å and 2 Ta at 2.08 to 2.16 Å"}, "shortest_distances_of_other_pairs_Å": {"Fe–Fe": 2.94, "Fe–Ta": 3.03, "Ta–Ta": 3.05}, "lowest_mixture_of_other_formulas": [{"formula": "FeTa2O6", "space_group": "P4_2/mnm", "share_of_atoms": 0.6, "formation_energy_eV_per_atom": -2.867, "structure_is_from": "the Materials Project"}, {"formula": "Fe3O4", "space_group": "Imma", "share_of_atoms": 0.35, "formation_energy_eV_per_atom": -1.65, "structure_is_from": "the Materials Project"}, {"formula": "Fe", "share_of_atoms": 0.05}], "energy_above_that_mixture_meV_per_atom": 3}, "notes_on_the_results": {"notes": ["The crystal's relaxation began in space group P-3c1 with 30 atoms in the primitive cell, and didn't keep that symmetry.", "Through their 6 O, Fe1 and Fe3 each share a face with 1 Fe, edges with 3 Ta, and corners with 6 Fe (Fe–O–Fe 111 to 130°) and 3 Ta. Through their 6 O, Fe2 and Fe4 each share a face with 1 Fe, edges with 3 Fe, and corners with 3 Fe (Fe–O–Fe 127 to 130°) and 6 Ta. Through its 6 O, each Ta shares a face with 1 Ta, edges with 3 Fe, and corners with 9 Fe.", "Another structure of this formula, one from the Materials Project in space group C2, is level with the crystal, and has nearly the same volume.", "The lowest calculated mixture of competing phases rests on the fitted energy of Fe, with which that metal's compounds are usually off by 0.1 eV for each of its atoms, and seldom by over 0.3. Alloys and other metal-rich compounds of Fe are left out in r²SCAN+U, and one of them might lower the mixture.", "Its opposed Fe moments are equal, as in an antiferromagnet, and it counts as ferrimagnetic only because no symmetry relates their sites.", "Occupations of the d shells' natural orbitals, out of 1 for each spin, with U = 2.5 eV on Fe: Fe4, majority 1.00 × 2, 0.99 × 3 and minority 0.98, 0.12, 0.08, 0.04, 0.03; Fe2, majority 1.00 × 2, 0.99 × 3 and minority 0.98, 0.12, 0.08, 0.04, 0.03; Fe3, majority 1.00 × 2, 0.99 × 3 and minority 0.97, 0.12, 0.09, 0.04 × 2; Fe1, majority 1.00 × 2, 0.99 × 3 and minority 0.97, 0.13, 0.08, 0.04 × 2.", "The electrons with a U may settle in several states, and this is the lowest that a search found in this cell. The orbitals with a U have less symmetry than the starting structure, and the atoms were free to follow.", "The band gap is direct, at Γ. Both edges of the gap belong to the spin of the positive moments. The valence bands are as high at a point near k = (0, 0.19, 0), to within 0.01 eV. Here k is in the reciprocal axes of the conventional cell."]}, "run_times": {"relaxation_and_ground_state": ["The learned potential PET-OMat, first guess at the structure, which DFT may not use (30 atoms): 8 s on 4 vCPUs (AMD EPYC).", "r²SCAN+U single point, 2 runs (30 atoms, 36 k-points, spin-polarised): 28 to 36 s each on 4 vCPUs.", "r²SCAN+U single point, 2 runs (30 atoms, 36 k-points, spin-polarised): 5.8 to 10 min each on 16 vCPUs.", "r²SCAN+U search for the lowest filling of the orbitals, 3 runs (30 atoms, 9 k-points, spin-polarised, light settings): 87 s to 46 min each on 4 vCPUs, summing to 61 min.", "r²SCAN+U single point, 6 runs (30 atoms, spin-polarised): from 21 s (16 k-points, light settings) to 7.3 min (30 k-points) on 4 vCPUs, summing to 16 min.", "r²SCAN+U single point, 2 runs (30 atoms, 120 k-points, spin-polarised): 7 to 8 s each on one H100 GPU.", "r²SCAN+U single point, with its SCF unconverged, 2 runs (30 atoms, 36 k-points, spin-polarised): 4.3 to 42 min each on 4 vCPUs (AMD EPYC).", "r²SCAN+U relaxation, 3 runs (30 atoms, spin-polarised): from 2.4 min (30 k-points, 14 steps) to 3.7 min (120 k-points, 8 steps) on 16 vCPUs (AMD EPYC), summing to 9.0 min.", "r²SCAN+U single point (30 atoms, 32 k-points, light settings): 21 s on 4 vCPUs (AMD EPYC).", "r²SCAN+U single point, 67 runs (spin-polarised): from 17 s (30 atoms, 32 k-points, light settings) to 2.0 min (60 atoms, 16 k-points, light settings) on 16 vCPUs, summing to 42 min.", "r²SCAN+U single point with band energies, 2 runs (30 atoms, 120 k-points, spin-polarised): 49 s (bands at 11 k-points) and 81 s (bands at 79 k-points) on 16 vCPUs (AMD EPYC).", "r²SCAN+U single point with band energies (30 atoms, 24 k-points, bands at 14 k-points, spin-polarised): 45 s on 4 vCPUs (Intel Xeon 6975P-C).", "r²SCAN+U+SOC single point with band energies (30 atoms, 24 k-points, bands at 14 k-points): 5.1 min on 16 vCPUs (AMD EPYC).", "Together these used 28 vCPU-hours and 15 s of an H100."]}}